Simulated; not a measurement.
{"formula": "BaSe3", "space_group": "Pc", "property": "phonon spectrum", "method": {"name": "harmonic phonons by finite displacements in r²SCAN+rVV10", "program": "Our DFT code for the forces and phonopy 4.13 for the interpolation, with our own scripts for the force constants and sums", "known_error": "In our tests of r²SCAN, 11 of 136 crystals with a measured structure had an imaginary mode, and in 7 crystals whose lowest mode was at 20i to 73i cm⁻¹, VASP's lay within 9 cm⁻¹ of it."}, "notes": ["The force constants are from frozen waves at 8 distinct wavevectors, on a superlattice that is at least 10 Å across. One further wave was calculated apart, and the interpolation doesn't use it.", "The LO–TO splitting is from Born charges and ε∞ found by perturbation theory in our DFT code with r²SCAN.", "The optical frequencies at Γ are without the shift of the longitudinal modes.", "Wavevectors q are in the reciprocal axes of the conventional cell."], "caution": "Some of these results are doubtful; see the notes after them.", "structure": {"cell": {"a": 5.429, "b": 7.577, "c": 7.882, "beta": 128.78}, "sites": [["Ba", "2a", 0, 0.2363, 0], ["Se", "2a", 0.0096, 0.2179, 0.5301], ["Se", "2a", 0.3996, 0.1053, 0.5078], ["Se", "2a", 0.6975, 0.4028, 0.2192]], "relaxed_in": "r²SCAN+rVV10", "starting_structure": "a calculated one from the Alexandria database"}, "values": {"has_imaginary_modes": null, "highest_frequency_cm-1": 260, "optical_frequencies_at_gamma_cm-1": [36, 44, 49, 50, 66, 75, 85, 95, 95, 100, 107, 118, 124, 133, 136, 143, 150, 238, 239, 255, 258], "highest_longitudinal_frequency_at_gamma_cm-1": 260, "frequencies_at_zone_boundary_cm-1": {"q = (1/2, 1/2, 1/2)": [11, 11, 35, 35, 53, 53, 71, 71, 82, 82, 86, 86, 100, 100, 118, 118, 138, 138, 150, 150, 246, 246, 256, 256], "q = (1/2, 1/2, 0)": [19, 36, 48, 56, 59, 61, 66, 72, 74, 77, 87, 90, 99, 109, 117, 120, 138, 139, 142, 143, 245, 247, 254, 256], "q = (0, 1/2, 0)": [19, 28, 28, 34, 43, 44, 53, 54, 78, 81, 90, 96, 100, 114, 123, 126, 135, 146, 146, 147, 239, 239, 256, 257], "q = (0, 1/2, 1/2)": [20, 20, 30, 30, 49, 49, 71, 71, 84, 84, 100, 100, 112, 112, 122, 122, 138, 138, 144, 144, 239, 239, 256, 256], "q = (1/2, 0, 0)": [23, 33, 43, 47, 52, 63, 68, 75, 81, 83, 92, 96, 97, 102, 119, 121, 134, 134, 142, 143, 245, 247, 255, 256], "q = (0, 0, 1/2)": [24, 24, 41, 41, 52, 52, 65, 65, 83, 83, 94, 94, 112, 112, 122, 122, 136, 136, 146, 146, 239, 239, 256, 256], "q = (1/2, 0, 1/2)": [29, 29, 41, 41, 48, 48, 65, 65, 80, 80, 86, 86, 103, 103, 116, 116, 136, 136, 151, 151, 247, 247, 256, 256]}, "dispersion_cm-1": {"(ζ, 0, 0)": {"ζ = 0": [0, 0, 0, 36, 44, 49, 52, 69, 75, 85, 95, 95, 100, 107, 119, 124, 136, 140, 143, 157, 238, 240, 255, 259], "ζ = 1/8*": [13, 15, 22, 37, 44, 53, 57, 68, 77, 83, 92, 95, 100, 107, 119, 122, 135, 139, 144, 156, 240, 241, 255, 258], "ζ = 1/4*": [26, 26, 40, 41, 48, 52, 63, 67, 81, 84, 88, 95, 98, 107, 118, 119, 134, 138, 145, 151, 243, 243, 255, 257], "ζ = 3/8*": [27, 33, 42, 45, 53, 56, 68, 71, 80, 85, 91, 95, 97, 105, 117, 120, 133, 136, 143, 146, 244, 246, 255, 256], "ζ = 1/2": [23, 33, 43, 47, 52, 63, 68, 75, 81, 83, 92, 96, 97, 102, 119, 121, 134, 134, 142, 143, 245, 247, 255, 256]}, "(0, ζ, 0)": {"ζ = 0": [0, 0, 0, 36, 45, 49, 50, 66, 75, 85, 95, 100, 100, 109, 118, 124, 133, 143, 150, 152, 239, 239, 256, 258], "ζ = 1/8*": [6, 9, 15, 36, 43, 48, 51, 65, 75, 86, 95, 97, 101, 110, 119, 125, 133, 143, 150, 151, 239, 239, 256, 258], "ζ = 1/4*": [12, 18, 28, 35, 38, 47, 50, 62, 76, 87, 92, 96, 100, 112, 121, 126, 133, 144, 149, 149, 239, 239, 256, 258], "ζ = 3/8*": [17, 24, 32, 34, 39, 45, 51, 58, 77, 84, 89, 96, 100, 114, 122, 126, 134, 145, 147, 148, 239, 239, 256, 257], "ζ = 1/2": [19, 28, 28, 34, 43, 44, 53, 54, 78, 81, 90, 96, 100, 114, 123, 126, 135, 146, 146, 147, 239, 239, 256, 257]}, "(0, 0, ζ)": {"ζ = 0": [0, 0, 0, 36, 44, 49, 50, 66, 75, 92, 95, 95, 100, 107, 118, 124, 134, 136, 143, 168, 238, 239, 255, 260], "ζ = 1/8*": [8, 10, 22, 33, 44, 50, 54, 65, 76, 91, 94, 95, 102, 107, 120, 124, 134, 135, 143, 166, 238, 239, 255, 259], "ζ = 1/4*": [15, 20, 31, 40, 47, 51, 60, 62, 79, 88, 93, 96, 105, 109, 123, 123, 134, 135, 143, 161, 239, 239, 255, 258], "ζ = 3/8*": [20, 24, 34, 45, 50, 55, 61, 64, 82, 84, 92, 96, 108, 112, 121, 124, 135, 136, 143, 153, 239, 239, 256, 257], "ζ = 1/2": [24, 24, 41, 41, 52, 52, 65, 65, 83, 83, 94, 94, 112, 112, 122, 122, 136, 136, 146, 146, 239, 239, 256, 256]}}, "density_of_states": {"bin_width_cm-1": 20, "percent_of_modes": [3, 9, 12, 12, 15, 10, 12, 9, 0, 0, 0, 2, 14], "percent_imaginary": 0.7}, "mean_frequency_cm-1": null, "zero_point_energy_meV_per_atom": null, "vibrational_entropy_J_per_K_mol_atoms": null, "isochoric_heat_capacity_J_per_K_mol_atoms": null}, "ground_state": {"method": "r²SCAN+rVV10", "program": "our DFT code", "energy_above_hull_meV_per_atom": 60, "magnetic_order": "none"}, "notes_on_the_results": {"notes": ["It isn't settled whether any mode is imaginary. Although no mode is imaginary at the wavevectors that were calculated, the interpolation makes 0.7% of the modes between them imaginary, down to 16i cm⁻¹. Calculated directly at q = (1/4, 1/2, 0), where it gave 15i, the lowest mode is 13 cm⁻¹. At its other dips, calculated directly, the lowest mode is 8 cm⁻¹ at q = (1/3, 1/3, −1/3). The interpolation dips at q = (1/6, 1/6, 0) too, where there is no direct result.", "The zone's boundary is listed only where a wave doubles the cell. The softest mode there has 52% of its kinetic energy on Se and 48% on Ba.", "The sums over the modes don't count as values, since they need every mode to be real, which is in doubt. With every imaginary mode, which is 0.7% of all, taken as a real one of the same size, the sums over the zone give a mean frequency of 113 cm⁻¹, a zero-point energy of 21.0 meV per atom, and at 298 K an entropy of 46.2 and a heat capacity of 24.1 J/(K·mol of atoms). The lowest gap in the spectrum runs from 168 to 238 cm⁻¹.", "The dispersion's lines are in the reciprocal axes of the conventional cell, and run from Γ up to the wave that doubles the primitive cell. A point with * is interpolated, which is least sure for the lowest branches, and can make a real mode imaginary. At ζ = 0 the longitudinal modes have their shift for that direction. Here the interpolation may well make the lowest modes too soft.", "The remaining notes are on the crystal's structure and ground state.", "The crystal lies 60 meV per atom above another structure of this formula, a measured one (COD 7221478) in space group P-42_1m.", "At its size, the gap in r²SCAN+rVV10 is typically 20 to 40% too narrow, by our tests, and can be under half the real one."]}, "run_times": {"this_property": ["Our DFT code, r²SCAN+rVV10 single point, 171 runs: from 12 s (8 atoms, 256 k-points) to 2.4 min (24 atoms, 80 k-points) on 16 vCPUs, summing to 2.7 h.", "Our DFT code, r²SCAN DFPT permittivity and Born charges with their ground state (8 atoms, 90 k-points, 224-point k-mesh for the density and further k-points of its own for the field's response): 2.0 min on 16 vCPUs (Intel Xeon).", "phonopy, phonon spectrum and thermal properties from given force constants (8 atoms): 3 s on 4 vCPUs (AMD EPYC).", "phonopy, phonon density of states from given force constants (8 atoms): 2 s on 4 vCPUs (AMD EPYC).", "phonopy, phonon dispersion from given force constants (8 atoms): 2 s on 4 vCPUs (AMD EPYC).", "Together these used 43 vCPU-hours."]}}